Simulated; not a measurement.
{"formula": "Hf2Fe", "space_group": "Fd-3m", "property": "altermagnetism and spin splitting", "method": {"name": "r²SCAN", "program": "dft", "known_error": "Its classing of a given order agreed with a second analysis for all 137 antiferromagnets in our tests, so it is as sure as the calculated order and structure."}, "notes": ["The values leave out spin–orbit coupling.", "The remaining notes are on the crystal's structure and ground state.", "r²SCAN puts the magnetic metals Cr, Fe and Co too low in energy beside many of their compounds, so one that has been made can seem unstable, most of all where that element is among its competing phases.", "r²SCAN can give a metal moments that are too large, or that the real one lacks, and can choose the wrong order."], "caution": "The crystal's structure or ground state is in some doubt; see the notes after the results.", "structure": {"origin_choice": 2, "cell": {"a": 12.056}, "sites": [["Hf", "16c", 0, 0, 0], ["Hf", "48f", 0.4358, 0.125, 0.125], ["Fe", "32e", 0.2132, 0.2132, 0.2132]], "relaxed_in": "r²SCAN", "starting_structure": "a measured one from the Crystallography Open Database"}, "values": {"is_altermagnet": false, "largest_spin_moment_within_a_sphere_μB": 2.15, "best_other_order_less_best_altermagnet_meV_per_magnetic_atom": -60}, "ground_state": {"method": "r²SCAN", "program": "dft", "energy_above_hull_meV_per_atom": 81, "magnetic_order": "antiferromagnetic"}, "notes_on_the_results": {"notes": ["In the calculated order, spins are parallel out to 3.01 Å, and opposed in half of the Fe–Fe pairs at 4.35 Å and in half at 5.29 Å. The real crystal's pattern can be another.", "It isn't an altermagnet, since a translation takes one spin's atoms to the other's, which makes the two spins' bands the same at every k-point. Of the orders that were searched, the best altermagnet lies 60 meV per Fe higher. That compares the best order of each sort on the structure and k-points of the search's rougher runs, and so leaves out what each gains by relaxing.", "The remaining notes are on the crystal's structure and ground state.", "In its magnetic order, a distortion strains the crystal by up to 0.2% and shifts atoms by up to 0.03 Å, which is averaged out in the structure that is given."]}}